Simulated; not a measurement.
{"formula": "CaBeB2O5", "space_group": "P2_1/c", "property": "band gap under pressure", "method": {"name": "r²SCAN, from cells of slightly less and more volume with the shape and atoms relaxed, at 0 K", "program": "dft", "known_error": "In our tests of r²SCAN on nine mostly stiff crystals without moments, the gap's dE/d ln V was on average 1.0 eV from the measured one and its dE/dP 7 meV per GPa, though a soft crystal's error per GPa can be many times that."}, "notes": ["The remaining notes are on the crystal's structure and ground state.", "The gap in r²SCAN is typically 20 to 30% too narrow, by our tests."], "caution": "Some of these results are doubtful; see the notes after them.", "structure": {"cell": {"a": 5.183, "b": 3.73, "c": 17.171, "beta": 99.62}, "sites": [["Ca", "4e", 0.225, 0.1298, 0.4268], ["Be", "4e", 0.1055, 0.2498, 0.2109], ["B", "4e", 0.2955, 0.5187, 0.5954], ["B", "4e", 0.4032, 0.7336, 0.7874], ["O", "4e", 0.0753, 0.0854, 0.1236], ["O", "4e", 0.16, 0.5358, 0.783], ["O", "4e", 0.2886, 0.7326, 0.5316], ["O", "4e", 0.372, 0.0047, 0.7234], ["O", "4e", 0.4585, 0.6042, 0.3672]], "relaxed_in": "r²SCAN", "starting_structure": "a measured one from the Crystallography Open Database"}, "values": {"gap_slope_with_pressure_meV_per_GPa": null, "gap_slope_with_log_volume_eV": null, "least_direct_gap_slope_with_log_volume_eV": null, "hydrostatic_bulk_modulus_GPa": null}, "ground_state": {"method": "r²SCAN", "program": "dft", "energy_above_hull_meV_per_atom": 0, "band_gap_eV": 6.51, "magnetic_order": "none"}, "notes_on_the_results": {"notes": ["Under pressure the structure rearranges, with atoms moving by up to 0.13 Å, so the numbers that follow may be far off, and don't count as results. With 2% less and more volume (steps of 0.02 in ln V), and the shape and atoms relaxed, the pressure changes by +1.63 and −0.53 GPa, which is a bulk modulus of 54.0 GPa. Each 1% of volume changes a by −0.01%, b by 0.61% and c by 0.40%, and the angles too. The r²SCAN gap changes by +38 meV when squeezed and by −22 meV when stretched. Those make no single slope. The squeezed side alone gives a dE/d ln V of −1.92 eV and the stretched side −1.11, and neither counts as a result. The least direct gap changes by +29 meV when squeezed and by −19 meV when stretched. Those make no single slope. The squeezed side alone gives a dE/d ln V of −1.43 eV and the stretched side −0.94, and neither counts as a result."]}, "run_times": {"this_property": ["r²SCAN relaxation in a fixed cell, 9 runs (36 atoms, 120 k-points): from 20 s (2 steps) to 40 s (6 steps) on 16 vCPUs (AMD EPYC), summing to 4.8 min.", "r²SCAN single point with band energies, 3 runs (36 atoms, 32 k-points): from 12 s (bands at 46 k-points) to 12 s (bands at 47 k-points) on 16 vCPUs (AMD EPYC), summing to 36 s.", "Together these used 86 vCPU-minutes."]}}